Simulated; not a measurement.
{"material": "C2/m Sr₂Ru₃O₁₀(100) on Pm-3m LaCd(110)", "family": "joints between two conductors", "design": {"substrate": "LaCd", "film": "Sr2Ru3O10", "fit": 1}, "method": "One abrupt interface between two stoichiometric slabs in vacuum, at 0 K, with the film strained to the substrate. Each crystal was relaxed beforehand in r²SCAN+rVV10 in VASP. The learned potential PET-MAD ranked its faces and endings, and with D3 chose the arrangement, and but for a ferromagnet set the film's thinning and inner displacements and each slab's far face, which DFT holds as they are. r²SCAN+rVV10 in our DFT code (PAW, 480 eV, dipole correction) relaxed up to 6 Å on each side of the interface, and the same atoms of each slab alone, for up to three pairs of endings. The values are those of the pair with the highest work of separation less what its two cuts cost in the potential.", "check_against_measurements": {"summary": "The works were compared with published values for 30 pairs. The 6 pairs of solid elements, whose values rest on estimated surface energies, were 0.27 J/m² off (root mean square), but the 24 of a metal on a carbide, nitride or boride, mostly measured as liquid drops and then raised by 28% (the median by which the solid metals' calculated surface energies exceed their liquids' measured surface tensions), were 1.3 J/m² too high on average, and their differences hardly beat predicting none (1.15 against 1.26 J/m²). The work functions of 41 faces, nearly all of elements, were 0.31 eV off, and 0.11 eV too low on average. Works between other compounds, and the distance, are unchecked. About a fifth of the library was added after this comparison: most of its magnets, ordered alloys and semimetals, every crystal of over 24 atoms, and those with Pr, Nd or a noble gas.", "properties": {"work of separation": {"bar": "missed, with an error in a change of 1.18 J/m², against a bar of 0.45 and 1.44 for predicting no change", "least_change_taken_as_resolved": "1.45 J/m²"}, "contact potential": {"bar": "missed, with an error in a change of 0.41 eV, against a bar of 0.30 and 0.82 for predicting no change", "least_change_taken_as_resolved": "0.45 eV"}}}, "warnings": ["Nothing tests whether the two crystals would react, or whether this interface could be grown. Other faces, endings or oxygen contents can give very different values."], "caution": "Some of these results are doubtful; see the notes after them.", "substrate": {"formula": "LaCd", "space_group": "Pm-3m", "lattice_lengths_A": [3.905, 3.905, 3.905], "face": "(110)", "cells_in_the_ending": 1, "outer_planes_before_relaxing": "LaCd, LaCd at 2.8 Å", "bare_work_function_eV": 3.31}, "film": {"formula": "Sr2Ru3O10", "space_group": "C2/m", "lattice_lengths_A": [11.014, 5.528, 6.541], "face": "(100)", "cells_in_the_ending": 1, "outer_planes_before_relaxing": "SrO, O₂ at 0.5 Å, Ru₃O₄ at 1.9 Å", "bare_work_function_eV": 4.15}, "fit": "3 cells of Sr₂Ru₃O₁₀(100) on 5 of LaCd(110), with [010] along [1-10], in 107.8 Å² and 185 atoms; the film is strained by −0.1% and −0.5% in the plane and +0.3% along its normal", "values": {"work_of_separation_J_per_m2": 3.71, "shortest_distance_across_A": 2.1, "contact_potential_eV": 0.84}, "standard_errors": {}, "definitions": {"work_of_separation_J_per_m2": "The energy to part the interface into two relaxed slabs, with the film still strained.", "shortest_distance_across_A": "The shortest distance between an atom of the substrate and one of the film.", "contact_potential_eV": "The film's work function less the substrate's, on the bare faces that join."}, "search": ["the learned potential PET-MAD, with D3's dispersion, relaxed 32 placings, and has a work of separation of 3.90 J/m² for this one", "LaCd ends, before relaxing and in one cell of its face, in LaCd, LaCd at 2.8 Å", "Sr₂Ru₃O₁₀ ends, before relaxing and in one cell of its face, in SrO, O₂ at 0.5 Å, Ru₃O₄ at 1.9 Å"], "other_endings": [], "bonding": "shortest distance across 2.10 Å (O–La, the film's atom first); contacts within 1.17 times their covalent radii and 0.7 Å of both atoms' shortest: O–La 16.7 per nm² at 2.10–2.62 Å, O–Cd 3.7 per nm² at 2.22–2.42 Å", "structure": {"cell_A": [[0.0, 5.523, 0.0], [-19.526, 0.0, 0.0], [0.0, 0.0, 40.96]], "symbols": "La Cd La Cd La Cd La Cd La Cd La Cd La Cd La Cd La Cd La Cd La Cd La Cd La Cd La Cd La Cd La Cd La Cd La Cd La Cd La Cd La Cd La Cd La Cd La Cd La Cd Sr O O O O O Ru Ru Ru O O O O O Sr Sr O O O O O Ru Ru Ru O O O O O Sr Sr O O O O O Ru Ru Ru O O O O O Sr Sr O O O O O Ru Ru Ru O O O O O Sr Sr O O O O O Ru Ru Ru O O O O O Sr Sr O O O O O Ru Ru Ru O O O O O Sr Sr O O O O O Ru Ru Ru O O O O O Sr Sr O O O O O Ru Ru Ru O O O O O Sr Sr O O O O O Ru Ru Ru O O O O O Sr", "substrate_atoms": 50, "positions_from_the_learned_potential_A": [[-15.62, 5.52, 6.61], [-13.67, 2.76, 6.78], [-15.62, 2.76, 9.46], [-13.67, 0.0, 9.26], [-15.62, 0.0, 12.13], [-13.67, 2.76, 12.13], [-15.56, 3.05, 14.75], [-13.66, 0.27, 14.96], [-15.53, 0.31, 18.72], [-13.58, 2.68, 17.17], [-11.72, 5.52, 6.61], [-9.76, 2.76, 6.78], [-11.72, 2.76, 9.46], [-9.76, 0.0, 9.26], [-11.72, 0.0, 12.13], [-9.76, 2.76, 12.13], [-11.46, 2.75, 14.86], [-9.45, 5.36, 15.35], [-11.45, 5.34, 18.03], [-9.52, 2.67, 17.61], [-7.81, 5.52, 6.61], [-5.86, 2.76, 6.78], [-7.81, 2.76, 9.46], [-5.86, 0.0, 9.26], [-7.81, 0.0, 12.13], [-5.86, 2.76, 12.13], [-7.9, 2.55, 14.78], [-5.9, 5.39, 14.92], [-7.79, 0.27, 19.19], [-6.1, 3.22, 17.08], [-3.91, 5.52, 6.61], [-1.95, 2.76, 6.78], [-3.91, 2.76, 9.46], [-1.95, 0.0, 9.26], [-3.91, 0.0, 12.13], [-1.95, 2.76, 12.13], [-3.9, 2.77, 14.74], [-2.01, 0.1, 15.24], [-4.04, 0.43, 18.23], [-1.95, 2.8, 17.44], [-0.0, 5.52, 6.61], [-17.57, 2.76, 6.78], [-0.0, 2.76, 9.46], [-17.57, 0.0, 9.26], [0.0, 0.0, 12.13], [-17.57, 2.76, 12.13], [-0.17, 2.93, 14.8], [-17.58, 0.3, 14.91], [-0.19, 5.31, 18.65], [-17.65, 2.58, 17.07], [-3.87, 2.83, 34.21], [-3.83, 0.06, 34.35], [-19.44, 0.07, 34.09], [-19.44, 2.83, 33.9], [-2.07, 4.22, 32.88], [-2.07, 1.44, 32.87], [-3.36, 0.07, 32.62], [-0.1, 1.31, 32.66], [-0.1, 4.34, 32.66], [-4.69, 1.47, 32.34], [-4.7, 4.18, 32.33], [-0.32, 2.83, 31.5], [-0.28, 0.06, 31.18], [-3.2, 0.06, 30.81], [-2.81, 2.83, 30.76], [-5.21, 0.06, 29.17], [-4.76, 2.81, 29.15], [-1.37, 2.81, 28.76], [-1.31, 0.04, 28.5], [-3.36, 1.43, 27.4], [-3.35, 4.17, 27.39], [-4.68, 2.8, 27.3], [-1.43, 4.07, 27.3], [-1.41, 1.53, 27.3], [-5.99, 4.18, 27.2], [-5.99, 1.44, 27.2], [-1.54, 0.05, 26.09], [-1.48, 2.8, 25.83], [-4.6, 2.8, 25.44], [-4.14, 0.02, 25.42], [-0.14, 2.57, 23.89], [-19.14, 0.09, 23.81], [-1.81, 4.97, 22.43], [-2.21, 2.23, 22.23], [-4.35, 3.9, 21.9], [-4.43, 0.72, 20.8], [-5.73, 5.39, 21.88], [-2.38, 0.75, 20.96], [-2.44, 3.75, 21.05], [-0.4, 0.89, 20.79], [-0.4, 3.87, 20.53], [-2.89, 2.24, 19.55], [-2.48, 4.92, 19.37], [-5.82, 4.75, 18.69], [-5.46, 2.8, 20.26], [-16.89, 2.83, 34.21], [-16.85, 0.06, 34.35], [-12.93, 0.07, 34.09], [-12.94, 2.83, 33.9], [-15.09, 4.22, 32.88], [-15.08, 1.44, 32.87], [-16.38, 0.07, 32.62], [-13.11, 1.31, 32.66], [-13.12, 4.34, 32.66], [-17.71, 1.47, 32.34], [-17.71, 4.18, 32.33], [-13.34, 2.83, 31.5], [-13.3, 0.06, 31.18], [-16.22, 0.06, 30.81], [-15.83, 2.83, 30.76], [-18.23, 0.06, 29.17], [-17.78, 2.81, 29.15], [-14.38, 2.81, 28.76], [-14.33, 0.04, 28.5], [-16.38, 1.43, 27.4], [-16.37, 4.17, 27.39], [-17.69, 2.8, 27.3], [-14.45, 4.07, 27.3], [-14.43, 1.53, 27.3], [-19.01, 4.18, 27.2], [-19.01, 1.44, 27.2], [-14.56, 0.05, 26.09], [-14.49, 2.8, 25.83], [-17.62, 2.8, 25.44], [-17.16, 0.02, 25.42], [-13.19, 2.16, 24.06], [-12.57, 4.98, 24.13], [-15.73, 4.79, 23.51], [-15.68, 1.93, 23.24], [-17.87, 3.59, 22.35], [-17.58, 0.59, 21.67], [-19.12, 5.12, 22.08], [-15.71, 0.43, 21.95], [-15.76, 3.5, 22.12], [-13.75, 0.65, 21.87], [-13.76, 3.52, 22.11], [-15.59, 1.93, 20.55], [-15.81, 4.53, 20.46], [-17.75, 0.8, 18.51], [-18.01, 2.47, 20.31], [-10.38, 2.83, 34.21], [-10.34, 0.06, 34.35], [-6.42, 0.07, 34.09], [-6.43, 2.83, 33.9], [-8.58, 4.22, 32.88], [-8.58, 1.44, 32.87], [-9.87, 0.07, 32.62], [-6.61, 1.31, 32.66], [-6.61, 4.34, 32.66], [-11.2, 1.47, 32.34], [-11.21, 4.18, 32.33], [-6.83, 2.83, 31.5], [-6.79, 0.06, 31.18], [-9.71, 0.06, 30.81], [-9.32, 2.83, 30.76], [-11.72, 0.06, 29.17], [-11.27, 2.81, 29.15], [-7.88, 2.81, 28.76], [-7.82, 0.04, 28.5], [-9.87, 1.43, 27.4], [-9.86, 4.17, 27.39], [-11.18, 2.8, 27.3], [-7.94, 4.07, 27.3], [-7.92, 1.53, 27.3], [-12.5, 4.18, 27.2], [-12.5, 1.44, 27.2], [-8.05, 0.05, 26.09], [-7.98, 2.8, 25.83], [-11.11, 2.8, 25.44], [-10.65, 0.02, 25.42], [-6.72, 2.73, 23.82], [-5.81, 0.32, 23.6], [-9.16, 5.24, 22.95], [-8.94, 2.55, 22.65], [-11.18, 3.79, 21.62], [-11.27, 1.0, 22.0], [-12.43, 4.97, 22.39], [-9.36, 1.02, 21.52], [-9.27, 4.06, 21.42], [-7.15, 1.2, 21.17], [-7.1, 4.16, 21.31], [-9.29, 2.49, 19.99], [-9.93, 5.29, 19.88], [-13.23, 0.67, 18.72], [-12.69, 2.28, 20.47]], "relaxed_positions_A": [[-15.62, 5.52, 6.61], [-13.67, 2.76, 6.78], [-15.62, 2.76, 9.46], [-13.67, 0.0, 9.26], [-15.62, 0.0, 12.13], [-13.67, 2.76, 12.13], [-15.58, 3.03, 14.83], [-13.69, 0.29, 15.06], [-15.38, 0.26, 18.99], [-13.58, 2.68, 17.27], [-11.72, 5.52, 6.61], [-9.76, 2.76, 6.78], [-11.72, 2.76, 9.46], [-9.76, 0.0, 9.26], [-11.72, 0.0, 12.13], [-9.76, 2.76, 12.13], [-11.42, 2.76, 14.91], [-9.49, 5.47, 15.34], [-11.3, 5.35, 18.17], [-9.28, 2.64, 17.7], [-7.81, 5.52, 6.61], [-5.86, 2.76, 6.78], [-7.81, 2.76, 9.46], [-5.86, 0.0, 9.26], [-7.81, 0.0, 12.13], [-5.86, 2.76, 12.13], [-7.93, 2.69, 14.78], [-5.94, 5.43, 15.06], [-7.71, 0.11, 19.51], [-6.21, 3.06, 17.25], [-3.91, 5.52, 6.61], [-1.95, 2.76, 6.78], [-3.91, 2.76, 9.46], [-1.95, 0.0, 9.26], [-3.91, 0.0, 12.13], [-1.95, 2.76, 12.13], [-3.88, 2.84, 14.86], [-1.98, 0.12, 15.45], [-4.03, 0.28, 18.33], [-1.76, 2.59, 17.61], [-0.0, 5.52, 6.61], [-17.57, 2.76, 6.78], [-0.0, 2.76, 9.46], [-17.57, 0.0, 9.26], [0.0, 0.0, 12.13], [-17.57, 2.76, 12.13], [-0.22, 2.94, 14.88], [-17.58, 0.27, 14.89], [-0.15, 5.18, 18.85], [-17.73, 2.24, 17.15], [-3.86, 2.7, 34.34], [-3.82, -0.07, 34.47], [-19.43, -0.06, 34.22], [-19.44, 2.7, 34.02], [-2.06, 4.09, 33.0], [-2.06, 1.31, 33.0], [-3.35, -0.06, 32.74], [-0.09, 1.18, 32.78], [-0.09, 4.21, 32.78], [-4.69, 1.35, 32.46], [-4.69, 4.05, 32.46], [-0.32, 2.7, 31.63], [-0.28, -0.06, 31.3], [-3.19, -0.07, 30.93], [-2.81, 2.7, 30.89], [-5.21, -0.07, 29.29], [-4.75, 2.68, 29.28], [-1.36, 2.68, 28.89], [-1.3, -0.09, 28.63], [-3.35, 1.3, 27.53], [-3.35, 4.04, 27.52], [-4.67, 2.68, 27.43], [-1.42, 3.94, 27.42], [-1.4, 1.41, 27.42], [-5.98, 4.05, 27.32], [-5.99, 1.31, 27.32], [-1.53, -0.08, 26.22], [-1.47, 2.67, 25.96], [-4.59, 2.67, 25.57], [-4.13, -0.1, 25.55], [-0.1, 2.46, 24.03], [-19.15, 0.03, 24.0], [-1.78, 4.84, 22.64], [-2.21, 2.11, 22.34], [-4.38, 3.82, 22.17], [-4.47, 0.55, 20.89], [-5.74, 5.32, 22.04], [-2.37, 0.61, 21.11], [-2.4, 3.66, 21.24], [-0.38, 0.76, 20.96], [-0.39, 3.74, 20.64], [-2.84, 2.08, 19.71], [-2.52, 4.77, 19.6], [-5.78, 4.59, 18.81], [-5.37, 2.72, 20.45], [-16.88, 2.7, 34.34], [-16.84, -0.07, 34.47], [-12.92, -0.06, 34.22], [-12.93, 2.7, 34.02], [-15.08, 4.09, 33.0], [-15.08, 1.31, 33.0], [-16.37, -0.06, 32.74], [-13.11, 1.18, 32.78], [-13.11, 4.21, 32.78], [-17.7, 1.35, 32.46], [-17.71, 4.05, 32.46], [-13.33, 2.7, 31.63], [-13.29, -0.06, 31.3], [-16.21, -0.07, 30.93], [-15.82, 2.7, 30.89], [-18.22, -0.07, 29.29], [-17.77, 2.68, 29.28], [-14.38, 2.68, 28.89], [-14.32, -0.09, 28.63], [-16.37, 1.3, 27.53], [-16.36, 4.04, 27.52], [-17.68, 2.68, 27.43], [-14.44, 3.94, 27.42], [-14.42, 1.41, 27.42], [-19.0, 4.05, 27.32], [-19.0, 1.31, 27.32], [-14.55, -0.08, 26.22], [-14.48, 2.67, 25.96], [-17.61, 2.67, 25.57], [-17.15, -0.1, 25.55], [-13.06, 2.22, 24.17], [-12.67, 5.08, 24.25], [-15.66, 4.7, 23.69], [-15.53, 1.82, 23.37], [-17.92, 3.49, 22.52], [-17.59, 0.56, 22.0], [-19.13, 5.02, 22.27], [-15.74, 0.35, 22.12], [-15.74, 3.43, 22.29], [-13.78, 0.45, 21.54], [-13.76, 3.44, 22.16], [-15.65, 1.83, 20.69], [-15.98, 4.43, 20.68], [-17.66, 0.62, 18.67], [-18.01, 2.35, 20.47], [-10.37, 2.7, 34.34], [-10.33, -0.07, 34.47], [-6.41, -0.06, 34.22], [-6.42, 2.7, 34.02], [-8.57, 4.09, 33.0], [-8.57, 1.31, 33.0], [-9.86, -0.06, 32.74], [-6.6, 1.18, 32.78], [-6.6, 4.21, 32.78], [-11.19, 1.35, 32.46], [-11.2, 4.05, 32.46], [-6.82, 2.7, 31.63], [-6.78, -0.06, 31.3], [-9.7, -0.07, 30.93], [-9.32, 2.7, 30.89], [-11.71, -0.07, 29.29], [-11.26, 2.68, 29.28], [-7.87, 2.68, 28.89], [-7.81, -0.09, 28.63], [-9.86, 1.3, 27.53], [-9.85, 4.04, 27.52], [-11.18, 2.68, 27.43], [-7.93, 3.94, 27.42], [-7.91, 1.41, 27.42], [-12.49, 4.05, 27.32], [-12.49, 1.31, 27.32], [-8.04, -0.08, 26.22], [-7.98, 2.67, 25.96], [-11.1, 2.67, 25.57], [-10.64, -0.1, 25.55], [-6.73, 2.63, 23.88], [-5.81, 0.28, 23.76], [-9.12, 5.31, 23.19], [-9.0, 2.59, 22.92], [-11.23, 3.82, 21.91], [-11.33, 1.03, 22.28], [-12.54, 4.98, 22.49], [-9.42, 1.07, 21.77], [-9.33, 4.1, 21.67], [-7.2, 1.21, 21.42], [-7.1, 4.12, 21.44], [-9.52, 2.54, 20.4], [-9.97, 5.36, 20.14], [-13.1, 0.81, 18.66], [-12.46, 2.25, 20.58]], "largest_force_eV_per_A": 0.061}, "notes_on_the_results": {"known_limit": "The crystals have begun to react or mix, which the values include, where atoms have lost at least half of their shortest bonds to their own crystal and are bonded to the other: 2 O of Sr₂Ru₃O₁₀ (from Ru to La) and 1 O of Sr₂Ru₃O₁₀ (from Ru to Cd).", "warnings": ["The interface has rearranged, moving an atom of La in LaCd by 1.9 Å and an atom of O in Sr₂Ru₃O₁₀ by 2.1 Å. The work includes that, and another search could end elsewhere."]}, "run_times": ["structure search with the learned potential PET-MAD and D3 (185 atoms): 692 s on 16 vCPUs (AMD EPYC).", "r²SCAN+rVV10 relaxation of a slab in our DFT code, 3 runs (50 to 185 atoms): 121 to 3,227 s each on 16 vCPUs (AMD EPYC).", "r²SCAN+rVV10 single point of a slab in our DFT code (185 atoms): 242 s on 60 vCPUs (AMD EPYC).", "r²SCAN+rVV10 single point of a slab in our DFT code, 2 runs (50 to 135 atoms): 94 to 142 s each on 16 vCPUs (AMD EPYC)."]}